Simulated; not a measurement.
{"formula": "V4O5F7", "space_group": "P1", "property": "a calculation that gave no result", "of": {"calculation": "a fit to the energies of spin orders", "settings": {"transition": "Curie"}}, "method": {"name": "a fit to the energies of spin orders, for the crystal as relaxed in r²SCAN+U (U = 1 eV on V)", "program": "The DFT code for the ground state"}, "notes": ["The remaining notes are on the crystal's structure and ground state.", "In our tests on five chlorides and bromides, the gap in r²SCAN with a U was up to 1.5 eV too narrow. We have tested no fluoride, whose gap may be several eV too narrow.", "r²SCAN+U can choose the wrong magnetic order, or give one to a crystal that really has none.", "A U can give moments to a compound with one d electron that really has none, as it does the metal SrVO₃, and VO₂, whose ions really pair."], "caution": "The crystal's structure or ground state is in some doubt; see the notes after the results.", "structure": {"cell": {"a": 5.134, "b": 5.245, "c": 8.846, "alpha": 74.25, "beta": 89.66, "gamma": 60.5}, "sites": [["V", "1a", 0, 0, 0], ["V", "1a", 0.2282, 0.5279, 0.7519], ["V", "1a", 0.4728, 0.9776, 0.4967], ["V", "1a", 0.7546, 0.4784, 0.2655], ["O", "1a", 0.114, 0.2544, 0.3448], ["O", "1a", 0.1276, 0.2231, 0.9213], ["O", "1a", 0.1779, 0.7164, 0.8826], ["O", "1a", 0.3084, 0.7283, 0.6], ["O", "1a", 0.6545, 0.7648, 0.382], ["F", "1a", 0.2604, 0.2341, 0.6365], ["F", "1a", 0.3022, 0.728, 0.1813], ["F", "1a", 0.6243, 0.2568, 0.4342], ["F", "1a", 0.634, 0.218, 0.8379], ["F", "1a", 0.7499, 0.2347, 0.1354], ["F", "1a", 0.7907, 0.7448, 0.0862], ["F", "1a", 0.8054, 0.7314, 0.6788]], "relaxed_in": "r²SCAN+U (U = 1 eV on V)", "starting_structure": "a calculated one from the Materials Project"}, "ground_state": {"method": "r²SCAN+U", "program": "dft", "energy_above_hull_meV_per_atom": 3, "magnetic_order": "ferromagnetic", "kind_of_order_is_decided_in_this_method": false}, "notes_on_the_results": {"notes": ["The calculation in r²SCAN+U (U = 1 eV on V) gave no ordering temperature. The couplings were to be fitted to the energies of collinear orders. 13 runs were made, in cells of up to 32 atoms, of which 9 are left out, for moments that changed their sizes or directions. The k-meshes have 54 to 108 points. That leaves too few to fix the couplings, so there are no values. Spins that turn over or change size with their order don't follow a Heisenberg model.", "The remaining notes are on the crystal's structure and ground state.", "The magnetic order is undecided, since the lowest states are too close to rank with confidence.", "The gap depends on the order: in r²SCAN+U and on the same k-points, another state, with opposed spins and no net moment, has a gap that is 0.10 eV wider."]}, "run_times": {"this_calculation": ["r²SCAN+U single point, 13 runs (spin-polarised): from 18 s (16 atoms, 108 k-points) to 48 s (32 atoms, 54 k-points) on 16 vCPUs (AMD EPYC), summing to 6.3 min."]}}